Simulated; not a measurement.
{"formula": "Sc3Ir", "space_group": "Immm", "property": "electric field gradients and quadrupole couplings", "method": {"name": "r²SCAN", "program": "dft", "known_error": "These runs use's own PAW data, which differ from the ground state's."}, "notes": ["The gradients are for atoms at rest. Vzz is the tensor's principal value of largest size. A coupling is the size of eQVzz/h, for the isotope's tabulated quadrupole moment Q (Stone, IAEA, INDC(NDS)-0833, 2021). A site's number counts its element's sites in the structure's order.", "Spin–orbit coupling is left out, which can move the gradients at and beside Ir. In our tests it moved some heavy elements' by next to nothing, and Bi's in Bi₂Se₃ by over half."], "caution": "Some of these results are doubtful; see the notes after them.", "structure": {"cell": {"a": 3.391, "b": 4.816, "c": 9.954}, "sites": [["Sc", "2a", 0, 0, 0], ["Sc", "4j", 0.5, 0, 0.2942], ["Ir", "2c", 0.5, 0.5, 0]], "relaxed_in": "r²SCAN", "starting_structure": "a calculated one from the Alexandria database"}, "values": {"sites": {"Sc1": {"Vzz_1e21_V_per_m2": -2.92, "asymmetry": 0.57, "isotope": "45Sc", "quadrupole_coupling_size_MHz": 15.5, "highest_NQR_line_MHz": 3.21}, "Sc2": {"Vzz_1e21_V_per_m2": 4.34, "asymmetry": 0.14, "isotope": "45Sc", "quadrupole_coupling_size_MHz": 23.1, "highest_NQR_line_MHz": 4.94}, "Ir": {"Vzz_1e21_V_per_m2": -28.7, "asymmetry": 0.02, "Vzz_axis": "along b", "isotope": "191Ir", "quadrupole_coupling_size_MHz": 567, "highest_NQR_line_MHz": 283}}}, "ground_state": {"method": "r²SCAN", "program": "dft", "energy_above_hull_meV_per_atom": 94, "magnetic_order": null}, "notes_on_the_results": {"notes": ["By Löwdin's projections in the DFT code, Ir's d orbitals hold 8.14 electrons, and dxy + dx²−y² − (dxz + dyz)/2 − dz² is −0.03, with z along the axis of Vzz. These counts move charge from anions to cations, so they compare only between sites with like neighbours, and to about 0.03 electron. A positive imbalance makes Vzz more positive, but uneven p orbitals, which aren't counted, often outweigh it.", "The gradient at Ir is less sure than the known error says.", "At Sc1 and Sc2, a coarser mesh of k-points may change the gradient by up to a quarter, or by 0.04 × 10²¹ V/m² where it is small.", "The remaining notes are on the crystal's structure and ground state.", "Another structure of this formula, one built by analogy with a form of Lu₃Ir, in space group Pnma, lies 58 meV per atom below the crystal."]}, "run_times": {"this_property": ["r²SCAN single point with electric field gradients (4 atoms, 12,288 k-points): 1.8 min on 4 vCPUs (Intel Xeon).", "r²SCAN single point with electric field gradients on a coarser k-mesh as a check (4 atoms, 5,184 k-points): 47 s on 4 vCPUs (Intel Xeon).", "r²SCAN single point (4 atoms, 2,560 k-points): 31 s on 4 vCPUs (Intel Xeon).", "Together these used 12 vCPU-minutes."]}}